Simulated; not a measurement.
{"material": "Im-3m Ta(100) on P4/mmm MnIr(110)", "family": "joints between two conductors", "design": {"substrate": "MnIr", "film": "Ta", "fit": 1}, "method": "One abrupt interface between two stoichiometric slabs in vacuum, at 0 K, with the film strained to the substrate. Indices are on the axes of each space group's standard setting. Each crystal was relaxed beforehand in r²SCAN+rVV10 in VASP. The learned potential PET-MAD ranked its faces and endings, and with D3 chose the arrangement, and but for magnetic metals and some other magnets set the film's thinning and inner displacements and each slab's far face, which DFT holds as they are. r²SCAN+rVV10 in our DFT code (PAW, 480 eV, dipole correction) relaxed up to 6 Å on each side of the interface, and the same atoms of each slab alone, for up to three pairs of endings. The values are those of the pair with the highest work of separation less the cost of its two cuts, which is the potential's less what the bare slabs gain in DFT.", "check_against_measurements": {"summary": "The works were compared with published values for 30 pairs. The 6 pairs of solid elements, whose values rest on estimated surface energies, were 0.27 J/m² off (root mean square), but the 24 of a metal on a carbide, nitride or boride, mostly measured as liquid drops and then raised by 28% (the median by which the solid metals' calculated surface energies exceed their liquids' measured surface tensions), were 1.3 J/m² too high on average, and their differences hardly beat predicting none (1.15 against 1.26 J/m²). The work functions of 41 faces, nearly all of elements, were 0.31 eV off, and 0.11 eV too low on average. Works between other compounds, and the distance, are unchecked. About a fifth of the library was added after this comparison: most of its magnets, ordered alloys and semimetals, every crystal of over 24 atoms, and those with Pr, Nd or a noble gas.", "properties": {"work of separation": {"bar": "missed, with an error in a change of 1.18 J/m², against a bar of 0.45 and 1.44 for predicting no change", "least_change_taken_as_resolved": "1.45 J/m²"}, "contact potential": {"bar": "missed, with an error in a change of 0.41 eV, against a bar of 0.30 and 0.82 for predicting no change", "least_change_taken_as_resolved": "0.45 eV"}}}, "warnings": ["r²SCAN often makes a magnetic metal's moments too large, as it may MnIr's.", "Nothing tests how far the two crystals would react in time, or whether this interface could be grown. Other faces, endings or oxygen contents can give very different values."], "substrate": {"formula": "MnIr", "space_group": "P4/mmm", "lattice_lengths_A": [2.728, 2.728, 3.598], "face": "(110)", "cells_in_the_ending": 1, "outer_planes_before_relaxing": "MnIr, MnIr at 1.9 Å", "on_the_relaxed_bare_face": "each element's outermost atom lies at a depth of 0.0 Å for Mn and 0.1 Å for Ir", "bare_work_function_eV": 4.87}, "film": {"formula": "Ta", "space_group": "Im-3m", "lattice_lengths_A": [3.294, 3.294, 3.294], "face": "(100)", "cells_in_the_ending": 1, "outer_planes_before_relaxing": "Ta, Ta at 1.6 Å", "note": "The lattice lengths are the unstrained crystal's, and the bare levels the strained film's.", "bare_work_function_eV": 3.85}, "fit": "5 cells of Ta(100) on 4 of MnIr(110), with [012] along [001], in 55.5 Å² and 83 atoms; the film is strained by +4.8% and −2.3% in the plane and −1.4% along its normal", "values": {"work_of_separation_J_per_m2": 4.75, "shortest_distance_across_A": 2.4, "contact_potential_eV": -1.01}, "standard_errors": {}, "definitions": {"work_of_separation_J_per_m2": "The energy to part the interface into two relaxed slabs, with the film still strained.", "shortest_distance_across_A": "The shortest distance between an atom of the substrate and one of the film.", "contact_potential_eV": "The film's work function less the substrate's, on the bare faces that join."}, "search": ["the learned potential PET-MAD, with D3's dispersion, relaxed 32 placings, and has a work of separation of 5.14 J/m² for this one", "MnIr ends, before relaxing and in one cell of its face, in MnIr, MnIr at 1.9 Å", "MnIr's (110) is (100) on the fcc-like axes that are often used for it", "the potential has no spin, and was given V in place of Mn", "in the search, magnetic MnIr kept its bulk's structure throughout"], "other_endings": [], "bonding": "shortest distance across 2.40 Å (Ta–Ir, the film's atom first); contacts within 1.17 times their covalent radii and 0.7 Å of both atoms' shortest: Ta–Ir 18.0 per nm² at 2.40–3.28 Å, Ta–Mn 14.4 per nm² at 2.55–3.26 Å", "magnetism": ["bulk MnIr is antiferromagnetic, with 3.4 µB on Mn, which came lowest from 6 collinear starts in VASP's r²SCAN before it was relaxed, by 252 meV for each magnetic atom; longer and non-collinear orders weren't tried, and the real crystal's may differ", "in our DFT code's spheres, which differ from VASP's, its magnetic atoms nearest the interface have 3.4 to 3.5 µB on Mn, against 3.9 µB on Mn at the bare face; inside the slab they have 3.4 µB on Mn", "MnIr's cells are counted as magnetic ones, and its slab's moments needn't cancel", "with spins started as in the bulk, the joined cell has −0.9 µB, and its parts 0.4"], "moments_of_the_structures_atoms_bohr_magnetons": [0.1, -3.85, 3.51, 0.11, 0.02, -3.36, 3.43, -0.0, -0.04, -3.5, 3.52, 0.03, 0.1, -3.86, 3.51, 0.1, 0.02, -3.38, 3.44, -0.02, -0.05, -3.39, 3.43, 0.03, 0.09, -3.86, 3.51, 0.12, 0.02, -3.35, 3.44, -0.03, -0.04, -3.49, 3.44, 0.06, 0.1, -3.86, 3.51, 0.1, 0.02, -3.38, 3.44, -0.04, -0.04, -3.37, 3.44, 0.14, -0.01, -0.0, 0.0, -0.01, -0.02, 0.01, -0.14, -0.0, -0.0, -0.01, -0.01, 0.01, -0.01, -0.01, -0.01, -0.0, -0.0, -0.02, 0.01, 0.03, -0.15, -0.01, 0.0, 0.0, -0.01, -0.0, 0.0, -0.18, -0.01, -0.0, 0.0, -0.01, -0.03, 0.01, -0.13], "structure": {"cell_A": [[7.196, 0.0, 0.0], [0.0, 7.717, 0.0], [0.0, 0.0, 34.56]], "symbols": "Ir Mn Mn Ir Ir Mn Mn Ir Ir Mn Mn Ir Ir Mn Mn Ir Ir Mn Mn Ir Ir Mn Mn Ir Ir Mn Mn Ir Ir Mn Mn Ir Ir Mn Mn Ir Ir Mn Mn Ir Ir Mn Mn Ir Ir Mn Mn Ir Ta Ta Ta Ta Ta Ta Ta Ta Ta Ta Ta Ta Ta Ta Ta Ta Ta Ta Ta Ta Ta Ta Ta Ta Ta Ta Ta Ta Ta Ta Ta Ta Ta Ta Ta", "substrate_atoms": 48, "positions_from_the_learned_potential_A": [[1.8, 0.0, 6.59], [0.0, 1.93, 6.59], [0.0, 0.0, 8.52], [1.8, 1.93, 8.52], [1.8, 0.0, 10.45], [0.0, 1.93, 10.45], [0.0, 0.0, 12.38], [1.8, 1.93, 12.38], [1.8, 0.0, 14.31], [0.0, 1.93, 14.31], [0.0, 0.0, 16.24], [1.8, 1.93, 16.24], [1.8, 3.86, 6.59], [0.0, 5.79, 6.59], [0.0, 3.86, 8.52], [1.8, 5.79, 8.52], [1.8, 3.86, 10.45], [0.0, 5.79, 10.45], [0.0, 3.86, 12.38], [1.8, 5.79, 12.38], [1.8, 3.86, 14.31], [0.0, 5.79, 14.31], [0.0, 3.86, 16.24], [1.8, 5.79, 16.24], [5.4, 0.0, 6.59], [3.6, 1.93, 6.59], [3.6, 0.0, 8.52], [5.4, 1.93, 8.52], [5.4, 0.0, 10.45], [3.6, 1.93, 10.45], [3.6, 0.0, 12.38], [5.4, 1.93, 12.38], [5.4, 0.0, 14.31], [3.6, 1.93, 14.31], [3.6, 0.0, 16.24], [5.4, 1.93, 16.24], [5.4, 3.86, 6.59], [3.6, 5.79, 6.59], [3.6, 3.86, 8.52], [5.4, 5.79, 8.52], [5.4, 3.86, 10.45], [3.6, 5.79, 10.45], [3.6, 3.86, 12.38], [5.4, 5.79, 12.38], [5.4, 3.86, 14.31], [3.6, 5.79, 14.31], [3.6, 3.86, 16.24], [5.4, 5.79, 16.24], [0.67, 1.13, 27.97], [7.14, 6.53, 26.55], [0.67, 1.13, 24.89], [7.15, 6.53, 23.25], [0.66, 1.14, 21.6], [0.06, 6.56, 19.89], [0.43, 1.5, 18.3], [2.11, 5.76, 27.97], [1.39, 3.45, 26.55], [2.11, 5.76, 24.89], [1.39, 3.45, 23.25], [2.08, 5.77, 21.62], [1.32, 3.5, 19.95], [2.64, 5.59, 18.45], [4.98, 7.3, 27.97], [4.27, 4.99, 26.55], [4.99, 7.3, 24.89], [4.27, 4.99, 23.25], [5.03, 7.33, 21.65], [4.34, 4.93, 20.24], [5.13, 7.36, 18.36], [6.42, 4.22, 27.97], [5.71, 1.9, 26.55], [6.43, 4.22, 24.89], [5.71, 1.9, 23.25], [6.48, 4.24, 21.67], [5.62, 1.92, 20.11], [5.98, 4.24, 18.34], [3.54, 2.67, 27.97], [2.83, 0.36, 26.55], [3.55, 2.67, 24.89], [2.83, 0.36, 23.25], [3.49, 2.61, 21.67], [2.8, 0.34, 19.95], [3.47, 2.42, 18.29]], "relaxed_positions_A": [[1.8, 0.0, 6.59], [0.0, 1.93, 6.59], [0.0, 0.0, 8.52], [1.8, 1.93, 8.52], [1.8, 0.0, 10.45], [0.0, 1.93, 10.45], [-0.01, 0.01, 12.39], [1.8, 1.93, 12.37], [1.78, 0.05, 14.32], [-0.05, 1.92, 14.36], [-0.01, -0.12, 16.29], [1.82, 1.93, 16.25], [1.8, 3.86, 6.59], [0.0, 5.79, 6.59], [0.0, 3.86, 8.52], [1.8, 5.79, 8.52], [1.8, 3.86, 10.45], [0.0, 5.79, 10.45], [0.0, 3.85, 12.38], [1.79, 5.79, 12.39], [1.8, 3.8, 14.31], [-0.07, 5.78, 14.28], [0.11, 3.84, 16.29], [1.8, 5.78, 15.98], [5.4, 0.0, 6.59], [3.6, 1.93, 6.59], [3.6, 0.0, 8.52], [5.4, 1.93, 8.52], [5.4, 0.0, 10.45], [3.6, 1.93, 10.45], [3.6, -0.0, 12.38], [5.39, 1.93, 12.39], [5.38, 0.05, 14.39], [3.65, 1.93, 14.33], [3.5, 0.02, 16.3], [5.38, 1.93, 16.78], [5.4, 3.86, 6.59], [3.6, 5.79, 6.59], [3.6, 3.86, 8.52], [5.4, 5.79, 8.52], [5.4, 3.86, 10.45], [3.6, 5.79, 10.45], [3.6, 3.86, 12.38], [5.4, 5.79, 12.38], [5.42, 3.82, 14.37], [3.65, 5.8, 14.27], [3.63, 3.94, 16.22], [5.38, 5.8, 16.29], [0.32, 1.22, 27.98], [6.8, 6.62, 26.57], [0.32, 1.22, 24.91], [6.8, 6.62, 23.27], [0.37, 1.23, 21.61], [-0.22, 6.63, 19.94], [0.35, 1.47, 18.34], [1.76, 5.85, 27.98], [1.04, 3.54, 26.57], [1.76, 5.85, 24.91], [1.04, 3.54, 23.27], [1.79, 5.86, 21.61], [1.05, 3.59, 19.95], [2.1, 5.75, 18.36], [4.64, 7.4, 27.98], [3.92, 5.08, 26.57], [4.64, 7.4, 24.91], [3.92, 5.08, 23.27], [4.71, 7.4, 21.65], [4.0, 5.02, 20.1], [4.94, 7.33, 18.41], [6.07, 4.31, 27.98], [5.36, 1.99, 26.57], [6.08, 4.31, 24.91], [5.36, 1.99, 23.27], [6.13, 4.3, 21.64], [5.41, 1.96, 20.05], [5.85, 4.27, 18.34], [3.2, 2.77, 27.98], [2.48, 0.45, 26.57], [3.2, 2.77, 24.91], [2.48, 0.45, 23.27], [3.2, 2.73, 21.65], [2.57, 0.4, 19.98], [3.25, 2.52, 18.37]], "largest_force_eV_per_A": 0.077}, "run_times": ["structure search with the learned potential PET-MAD and D3 (83 atoms): 145 s on 16 vCPUs (AMD EPYC).", "r²SCAN+rVV10 relaxation of a slab in our DFT code, 4 runs (35 to 83 atoms): 27 to 717 s each on 16 vCPUs (AMD EPYC).", "r²SCAN+rVV10 single point of a slab in our DFT code (83 atoms): 234 s on 60 vCPUs (AMD EPYC).", "r²SCAN+rVV10 single point of a slab in our DFT code, 2 runs (35 to 48 atoms): 27 to 47 s each on 16 vCPUs (AMD EPYC)."]}